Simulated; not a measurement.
{"formula": "CeS2", "space_group": "Pnma", "property": "band gap", "method": {"name": "HSE06, without phonons or spin–orbit coupling", "program": "dft", "known_error": "We have no test on such magnets, and in our tests on 44 magnetic insulators of 3d metals HSE06 missed the measured gap by 0.7 eV on average."}, "notes": ["The least direct gap is taken within one spin.", "HSE06's band edges were sought on its k-mesh, at points where the ground state's bands lie at or near their edges, and where its own levels pointed to a narrower gap. So a place that symmetry doesn't fix is usually taken from those bands, and is only rough.", "Coordinates of k are in the reciprocal axes of the conventional cell.", "The remaining notes are on the crystal's structure and ground state.", "r²SCAN leaves the 4f electron of trivalent Ce at the Fermi level, which can make an insulator a metal. A partly filled 4f shell has several states in r²SCAN, and a calculation can end in one that is up to 0.1 eV per atom above the lowest.", "r²SCAN can give a metal moments that are too large, or that the real one lacks, and can choose the wrong order."], "caution": "The crystal's structure or ground state is in some doubt; see the notes after the results.", "structure": {"cell": {"a": 8.08, "b": 16.289, "c": 4.105}, "sites": [["Ce", "8d", 0.1292, 0.1115, 0.2198], ["S", "4c", 0.1018, 0.25, 0.6612], ["S", "4c", 0.3936, 0.25, 0.1458], ["S", "8d", 0.1252, 0.5671, 0.241]], "relaxed_in": "r²SCAN", "starting_structure": "a measured one from the Crystallography Open Database"}, "values": {"band_gap_eV": 1.05, "gap_type": "indirect", "valence_top_at": "near k = (0.42, 0.03, 0.48)", "conduction_bottom_at": "Γ", "least_direct_gap_eV": 1.7, "least_direct_gap_at": "Γ"}, "ground_state": {"method": "r²SCAN", "program": "dft", "energy_above_hull_meV_per_atom": 7, "band_gap_eV": 0.0, "magnetic_order": "ferromagnetic", "kind_of_order_is_decided_in_this_method": false}, "notes_on_the_results": {"notes": ["Both edges belong to the majority spin.", "The structure was relaxed as a metal's, since r²SCAN leaves it no gap.", "The remaining notes are on the crystal's structure and ground state.", "The crystal's relaxation moved far from the starting structure.", "The magnetic order is undecided, since the lowest states are too close to rank with confidence.", "The ground state's bands, in r²SCAN, touch or overlap only slightly, and that functional can close a real gap."]}, "run_times": {"this_property": ["HSE06 single point with band energies (24 atoms, 30 k-points, bands at 10 k-points, spin-polarised): 31 min on 32 vCPUs (AMD EPYC)."]}}